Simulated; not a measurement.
{"formula": "LaZrAu2Ga2", "space_group": "P-6m2", "property": "optical response and colour of a metal", "method": {"name": "r²SCAN", "program": "dft", "known_error": "In our tests on 21 metals, its reflectance near 633 nm missed the measured one by 4 percentage points in the median, but by 19 to 28 in copper, TiN and AuAl₂, and in an earlier test by 38 in VN."}, "notes": ["The spectrum is that of independent particles, without local fields or spin–orbit coupling. The free electrons' damping isn't calculated, but taken as 0.1 eV. The transitions between bands are smeared by 0.1 eV, and their lifetimes, which would smooth peaks and dips, are left out.", "A reflectance is a flat surface's at normal incidence, and the colour is that of its mirror reflection in daylight. They and ε are means over polarisations. The film is free-standing and has that mean ε, and the sunlight is AM1.5G. The sphere is far smaller than the wavelength, and a value for a range is a mean over photon energy.", "r²SCAN puts the filled d bands of Au too high, so any transitions from them begin too low, in a true metal by some tenths of an eV. These are the figures of the magnetic order that is given, and can change much with that order. The plasma energy and colour can be far off if the moments are false. r²SCAN misplaces the f levels of La, so the transitions from or to them are unreliable.", "The lowest plasmon is taken as the first energy at which ε₁ rises through zero with an ε₂ under 2, or under 5 if that zero is sharp. The strongest peak of energy loss can lie far higher. Over 8 eV ε₁ often grazes zero, so the plasmon can be many eV wide, and another zero could have counted. Its energy hasn't been tested against measurement."], "caution": "The crystal's structure or ground state is in some doubt; see the notes after the results.", "structure": {"cell": {"a": 4.474, "c": 7.298}, "sites": [["La", "1a", 0, 0, 0], ["Zr", "1b", 0, 0, 0.5], ["Au", "2h", "1/3", "2/3", 0.2898], ["Ga", "2i", "2/3", "1/3", 0.3023]], "relaxed_in": "r²SCAN", "starting_structure": "a calculated one from the Open Quantum Materials Database"}, "values": {"unscreened_plasma_energy_of_free_electrons_eV": 3.39, "least_unscreened_plasma_energy_over_polarisations_eV": 3.14, "polarisation_of_plasmon_and_onset": "across c", "lowest_plasmon_eV": 13.16, "interband_onset_eV": null, "reflectance_percent": {"450 nm": 48, "550 nm": 50, "633 nm": 47, "650 nm": 47}, "permittivity_at_633_nm": {"ε1": 5.7, "ε2": 17}, "interband_ε2": {"0.5 eV": 28, "0.75 eV": 13, "1 eV": 26, "1.25 eV": 26, "1.5 eV": 22, "2 eV": 17, "3 eV": 14, "5 eV": 9.8}, "colour_CIELAB": {"L*": 76, "a*": -3, "b*": 2, "C*": 4}, "sunlight_absorbed_by_an_opaque_piece_percent": 49, "daylight_through_a_10_nm_film_percent": 24, "width_of_hyperbolic_range_eV": 0.0, "absorption_of_a_small_sphere_in_water_um2_per_um3": {"400 to 700 nm": 15, "700 to 1350 nm": 5.4}, "mean_interband_ε2_from_800_to_2500_nm": 22}, "ground_state": {"method": "r²SCAN", "program": "dft", "energy_above_hull_meV_per_atom": 8, "magnetic_order": "ferromagnetic"}, "notes_on_the_results": {"notes": ["The free electrons' plasma energy is 3.39 eV (3.5 across c and 3.1 along c). The plasmon is given for light polarised across c, where the crystal conducts best. That polarisation's ε₁ first rises through zero at 0.81 eV, but with an ε₂ of 16 that is too damped to count as a plasmon. The lowest zero that is sharp, or has little loss, is the plasmon at 13.16 eV.", "Up to 8 eV, the mean ε₂ of the transitions between bands has a local peak of 28 at 1.2 eV. For light polarised across c, the ε₂ of the transitions between bands is already over 1 at 0.3 eV, the lowest energy that is looked at, so no onset is given. A clear window, in which it stays under 1 just above the plasmon, is looked for only where the plasmon lies under 5 eV.", "At 633 nm, depending on the polarisation, it reflects 45% across c and 51% along c, a contrast of 5 points by the unrounded values.", "The absorption of a small sphere of it in water has no strong, clear peak between 0.5 and 5 eV, but rises to 47 μm² per μm³ by 5 eV. The sphere's plasmon needs ε₁ near −3.5 and a small ε₂.", "From 3.13 eV to 3.81 eV, ε₁ is negative for one polarisation and positive for another, and that is the widest of several such stretches. But to count as hyperbolic it has to be larger in size than ε₂ in both, and no such range is 0.05 eV wide. Within that stretch it comes nearest at 3.38 eV, where ε is −2.3 + 12i across c and 1.8 + 9.1i along c.", "The remaining notes are on the crystal's structure and ground state.", "DFT often gives a metal weak moments that the real one lacks, so this one's may not be real."]}, "run_times": {"this_property": ["r²SCAN single point with independent-particle optics (6 atoms, 1,008 k-points, 99 bands, k·p interpolation between the k-points, spin-polarised): 3.1 min on 4 vCPUs (AMD EPYC)."]}}